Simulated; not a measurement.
{"formula": "Li2WO4", "space_group": "R-3", "property": "relaxed structure and ground state", "method": {"name": "HSEsol", "program": "dft", "in_general": "The crystal is relaxed with density functional theory in a plane-wave PAW code, using HSEsol, a hybrid of PBEsol with a quarter of exact exchange at short range, with spin. DFT starts from a learned potential's guess (PET-MAD or PET-OMat) where that lies near the starting structure, and from the starting structure too where the guess goes far. A few collinear magnetic orders are tried wherever a moment survives, and the relaxation keeps the starting symmetry unless such an order lowers it. All this is at 0 K, for perfectly ordered crystals, without zero-point energy, spin–orbit coupling, a Hubbard U or long-range dispersion forces. Here r²SCAN relaxes each crystal first and searches its magnetic orders. HSEsol then relaxes it again on a coarser k-mesh, and its energy is corrected to the usual mesh by the change that r²SCAN shows between the two. In HSE06, where we tested it, that leaves an error of about 2 meV per atom in an insulator, and up to 20 in a metal. Where both functionals give a crystal no moments and a gap of over 0.15 eV, and r²SCAN shows that the coarser mesh displaces its structure, that is corrected in the same way.", "caveats": ["HSEsol keeps HSE06's screening length, which HSE06's authors chose partly by its agreement with 13 solids' measured band gaps, and this crystal may have been among them."]}, "values": {"volume_Å3_per_atom": 13.28, "density_g_per_cm3": 4.67, "formation_energy_eV_per_atom": -2.298, "band_gap_eV": 6.88, "least_direct_gap_eV": 6.94, "magnetic_order": "none"}, "structure": {"cell": {"a": 14.259, "c": 9.505}, "sites": [["Li", "18f", 0.0193, 0.2112, 0.4133], ["Li", "18f", 0.0243, 0.2152, 0.085], ["W", "18f", 0.0205, 0.2158, 0.7494], ["O", "18f", 0.0007, 0.3283, 0.7476], ["O", "18f", 0.0916, 0.2171, 0.903], ["O", "18f", 0.0883, 0.2143, 0.5946], ["O", "18f", 0.0981, 0.2068, 0.2493]], "relaxed_in": "HSEsol", "starting_structure": "a measured one from the Crystallography Open Database", "before_relaxation": {"space_group": "R-3", "cell": {"a": 14.361, "c": 9.602}, "sites": [["Li", "18f", 0.014, 0.205, 0.409], ["Li", "18f", 0.027, 0.214, 0.089], ["W", "18f", 0.0204, 0.2157, 0.7493], ["O", "18f", 0.001, 0.3285, 0.7498], ["O", "18f", 0.0909, 0.2147, 0.9007], ["O", "18f", 0.097, 0.2205, 0.5972], ["O", "18f", 0.0995, 0.2112, 0.25]]}}, "measured": ["Measured at an unlisted temperature: a = 14.361 Å and c = 9.602 Å (Zachariasen and Plettinger, Acta Crystallographica 14, 229, 1961; COD 2310515). The relaxed volume is 2.4% smaller. In the measured cell, the relaxed fractional coordinates put every atom within 0.12 Å of its measured place."], "notes_on_the_results": {"notes": ["Relaxed Li₂WO₄: space group R-3, 42 atoms in the primitive cell, 13.28 Å³ per atom, 4.67 g/cm³", "Neighbours: Li1 and Li2 have 4 O at 1.92 to 1.98 Å [LiO₄ tetrahedron, angles 100 to 116°]. W has 4 O (2 at 1.76 and 2 at 1.77 Å) [WO₄ tetrahedron]. O1, O2, O3 and O4 have 1 W at 1.76 to 1.77 Å and 2 Li at 1.92 to 1.98 Å. The shortest Li–Li distance is 3.12 Å and Li–W 3.19 Å.", "Formation energy: −2.298 eV per atom, from bcc Li (space group Im-3m), bcc W (space group Im-3m) and O₂ molecules.", "Magnetism: no moments.", "r²SCAN had relaxed the crystal to 13.49 Å³ per atom.", "Band gap (HSEsol): 6.88 eV, indirect, from Γ to a point near the zone-boundary point k = (1, 0, 0). The least direct gap is 6.94 eV, at a point near k = (0.02, 0.87, 0.02). On this structure r²SCAN's gap is 5.79 eV, and its least direct gap is 5.83 eV. Here k is in the reciprocal axes of the conventional cell."]}, "run_times": {"this_calculation": ["The learned potential PET-MAD, first guess at the structure, which DFT may not use (42 atoms): 15 s on 4 vCPUs (AMD EPYC).", "r²SCAN single point, 3 runs (42 atoms): from 7 s (3×3×3 k-mesh, spin-polarised) to 7 s (80 k-points) on 16 vCPUs (AMD EPYC), summing to 21 s.", "r²SCAN single point (42 atoms, 2×2×2 k-mesh): 7 s on 4 vCPUs (AMD EPYC).", "r²SCAN relaxation (42 atoms, 3×3×3 k-mesh, 5 steps): 12 s on 16 vCPUs (AMD EPYC).", "HSEsol relaxation (42 atoms, 2×2×2 k-mesh, 5 steps): 3.1 min on 16 vCPUs (AMD EPYC).", "r²SCAN single point with band energies, 3 runs (42 atoms, 3×3×3 k-mesh): from 9 s (bands at 23 k-points) to 18 s (bands at 19 k-points) on 16 vCPUs (AMD EPYC), summing to 39 s.", "HSEsol single point with band energies (42 atoms, 3×3×3 k-mesh, bands at 2 k-points): 4.4 min on 16 vCPUs (AMD EPYC).", "Together these used 2.3 vCPU-hours."]}}